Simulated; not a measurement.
{"formula": "Ca3S2Cl2", "space_group": "C2/m", "property": "orbital make-up of the electronic states", "method": {"name": "r²SCAN+rVV10, with Löwdin's projections of the states", "program": "our DFT code", "known_error": "In our tests on 61 crystals, our DFT code and VASP agreed within 0.05 eV on a centre and 1 point on a share nine times in ten, but another choice of orbitals often changes a share by 10 to 60% of itself, and typically moves a centre by 0.1 eV, or by 0.3 for an early metal's d and 0.7 for a metal's p."}, "notes": ["Our DFT code projects the states on free atoms' orbitals, made orthogonal by Löwdin's method, and our own script averages over energy, so counts and shares are approximate.", "A shell's centre is the mean energy of the middle 80% of its filled states, over all its element's atoms, and its marks are the means around their 10% and 90% points. Its count includes its share of the bonds, so a formally empty shell has one too.", "Energies are from the valence-band top, and states are counted down to −17 eV. A shell may have gaps between its marks, so its centre is a mean and needn't be a level. Weight in a distant band can pull a mark far out, and the centre too.", "The shares of the highest filled and the lowest empty state are means over any states that are degenerate with them. Those within 0.3 eV can differ, since a flatter band nearby can outweigh that state.", "The rest of the states lies in shells that aren't named, such as most elements' outer s, or in no orbital, as between the atoms. Most metals' empty p shells aren't projected on, so their neighbours' counts and shares take in part of that weight.", "The empty d shell of Ca is projected on for the shares, and not for the counts.", "The d shell of Ca is wide enough to take in part of the neighbours' states, so its weight in the filled states can be too high.", "The remaining notes are on the crystal's structure and ground state.", "The gap in r²SCAN+rVV10 is typically 20 to 30% too narrow, by our tests."], "values": {"filled_shells": {"S 3p": {"electrons_per_atom": 5.4, "centre_eV": -0.81, "lower_mark_eV": -1.7, "upper_mark_eV": -0.2}, "Cl 3p": {"electrons_per_atom": 5.8, "centre_eV": -3.03, "lower_mark_eV": -3.7, "upper_mark_eV": -2.3}}, "shares_within_0.3_eV_of_the_valence_band_top_percent": {"S 3p": 85, "Ca 3d": 11, "Cl 3p": 3, "the rest": 2}, "shares_within_0.3_eV_of_the_conduction_band_bottom_percent": {"Ca 3d": 90, "Cl 3p": 2, "S 3p": 1, "the rest": 8}, "shares_of_the_highest_filled_state_percent": {"S 3p": 87, "Ca 3d": 7, "Cl 3p": 5, "the rest": 1}, "shares_of_the_lowest_empty_state_percent": {"Ca 3d": 90, "Cl 3p": 2, "the rest": 8}}, "structure": {"cell": {"a": 13.365, "b": 3.983, "c": 7.075, "beta": 102.65}, "sites": [["Ca", "2a", 0, 0, 0], ["Ca", "4i", 0.2322, 0, 0.7585], ["S", "4i", 0.377, 0, 0.1091], ["Cl", "4i", 0.1445, 0, 0.3612]], "relaxed_in": "r²SCAN+rVV10", "starting_structure": "a calculated one from the Alexandria database"}, "ground_state": {"method": "r²SCAN+rVV10", "program": "our DFT code", "energy_above_hull_meV_per_atom": 64, "magnetic_order": "none"}, "run_times": {"this_property": ["Our DFT code, r²SCAN+rVV10 single point with density of states, 2 runs (7 atoms, 196 k-points, 1,800-point k-mesh for the density of states): 29 to 30 s each on 16 vCPUs (Intel Xeon).", "Of these, the runs added for the analysis of the shells (methods run: r²SCAN+rVV10) used 8.0 vCPU-minutes.", "Of these, the runs added for the analysis of the band edges (methods run: r²SCAN+rVV10) used 7.7 vCPU-minutes.", "A calculation may also rest on runs that weren't added for it."]}}